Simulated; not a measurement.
{"formula": "Zr3Pt4Sb4", "space_group": "I-42m", "property": "elastic stiffness", "method": {"name": "r²SCAN, from the stresses under strains of about 1% with the atoms relaxed, at 0 K", "program": "dft", "known_error": "In our tests of r²SCAN on semiconductors and insulators without moments, the bulk modulus was typically 6% from the measured one (167 crystals), and the shear modulus 4%, mostly too high (57)."}, "notes": ["The constants are the independent ones, in Voigt's notation, with x along a and y in the plane of a and b.", "The first three moduli are a polycrystal's, as Hill's means of Reuss's and Voigt's bounds, and they give the sound speeds and the Debye temperature. The hydrostatic bulk modulus is a single crystal's, in the limit of zero pressure. The minimum conductivity is Cahill's estimate of what vibrations alone would carry in the same solid fully disordered, at high temperature, and isn't the crystal's.", "An elastically stable crystal can still have unstable vibrations.", "The values leave out spin–orbit coupling.", "The remaining notes are on the crystal's structure and ground state.", "The gap in r²SCAN is typically 20 to 30% too narrow, by our tests.", "With spin–orbit coupling a gap in r²SCAN is usually too narrow, so it needn't be nearer the real one than the gap without."], "structure": {"cell": {"a": 6.381, "c": 12.537}, "sites": [["Zr", "2a", 0, 0, 0], ["Zr", "4d", 0, 0.5, 0.25], ["Pt", "8i", 0.2355, 0.2355, 0.1307], ["Sb", "4c", 0, 0.5, 0], ["Sb", "4e", 0, 0, 0.2659]], "relaxed_in": "r²SCAN", "starting_structure": "a calculated one from the Open Quantum Materials Database"}, "values": {"bulk_modulus_GPa": 123, "shear_modulus_GPa": 53.0, "young_modulus_GPa": 139, "poisson_ratio": 0.31, "elastically_stable": true, "elastic_constants_GPa": {"C11": 183, "C12": 95.4, "C13": 93.5, "C33": 180, "C44": 57.9, "C66": 65.0}, "density_g_per_cm3": 10.0, "hydrostatic_bulk_modulus_GPa": 123, "bulk_modulus_bounds_GPa": [123, 123], "shear_modulus_bounds_GPa": [52.4, 53.7], "universal_anisotropy_index": 0.13, "bulk_over_shear_modulus": 2.33, "young_moduli_along_x_y_z_GPa": [118, 118, 117], "linear_compressibilities_along_x_y_z_per_TPa": [2.66, 2.66, 2.79], "longitudinal_sound_speed_km_per_s": 4.4, "transverse_sound_speed_km_per_s": 2.3, "mean_sound_speed_km_per_s": 2.57, "debye_temperature_K": 269, "minimum_lattice_thermal_conductivity_W_per_m_K": 0.62}, "ground_state": {"method": "r²SCAN", "program": "dft", "energy_above_hull_meV_per_atom": 0, "magnetic_order": "none"}, "run_times": {"this_property": ["r²SCAN relaxation in a fixed cell for the elastic constants, 2 runs (11 atoms, 75 k-points, 4 steps): 15 to 19 s each on 16 vCPUs (AMD EPYC).", "r²SCAN relaxation in a fixed cell for the elastic constants, 3 runs (11 atoms, 75 k-points): from 24 s (2 steps) to 57 s (4 steps) on 4 vCPUs (AMD EPYC), summing to 2.3 min.", "Together these used 18 vCPU-minutes."]}}